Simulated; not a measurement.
{"formula": "Rb2Ho2PaSe6", "space_group": "C2/m", "property": "effective masses", "method": {"name": "r²SCAN+rVV10 without spin–orbit coupling or phonons, as the bare bands' conductivity masses, averaged over each edge's carriers at 300 K", "program": "Our DFT code and BoltzTraP2 26.3.1 (and our DFT code for the ground state's spin–orbit coupling)", "known_error": "We have no test on magnets or on bands as narrow as its holes', whose masses depend strongly on the functional, and whose real carriers often hop as small polarons."}, "notes": ["A carrier's mass is the harmonic mean over directions.", "The distance to the next band is the least at one k-point, among the states within 0.1 eV of the edge.", "A density-of-states mass is that of one band with both spins which would hold as many carriers.", "Real 4f levels, which are left out, can lie within the gap, and then take the place of a band edge.", "The moments are held in their order, which a real crystal may have lost at 300 K. Another order, even of nearly the same energy, can halve or double a heavy mass.", "Values are capped at 50 mₑ. A heavier mass is only rough, and the interpolation's noise can make it far too light.", "In reality an actinide's 5f bands are much changed by spin–orbit coupling and by correlation, which are left out, so the figures for any edge that is made of them are only a rough guide.", "Coordinates of k are in the reciprocal axes of the conventional cell.", "The remaining notes are on the crystal's structure and ground state.", "Few compounds of Pa have been made, so a missing competing phase is likelier than usual.", "Ho is calculated as trivalent, with its 4f electrons held in the core, so their moment and levels are left out. Its PAW file is pslibrary's, regenerated with an added f projector that was set by agreement with VASP.", "A partly filled 5f shell has several states in r²SCAN, and a calculation can end in one that is up to 0.1 eV per atom above the lowest, with another gap and another ranking of the magnetic orders.", "r²SCAN puts the filled 5f levels of protactinium too high and the empty ones too low, so the real gap may be much wider than r²SCAN's.", "With spin–orbit coupling a gap in r²SCAN+rVV10 is usually too narrow, so it needn't be nearer the real one than the gap without.", "r²SCAN+rVV10 can choose the wrong magnetic order, or give one to a crystal that really has none."], "caution": "Some of these results are doubtful; see the notes after them.", "values": {"electron_mass_mₑ": 2.1, "electron_masses_by_direction_mₑ": {"at 2° from a": 1.7, "along b": 1.9, "at 2° from the normal to the ab plane": 2.9}, "electron_density_of_states_mass_mₑ": 2.6, "effective_density_of_conduction_states_at_300_K_per_cm3": 1e+20, "conduction_bottom_at": "zone-boundary point k = (0.5, 0.5, −0.5)", "distance_to_the_next_conduction_band_of_its_spin_eV": 0.01, "distance_to_the_conduction_bottom_of_the_other_spin_eV": 0.11, "hole_mass_mₑ": "over 50", "hole_masses_by_direction_mₑ": {"at 2° from a": "over 50", "along b": "over 50", "at 2° from the normal to the ab plane": "over 50"}, "hole_density_of_states_mass_mₑ": 14, "effective_density_of_valence_states_at_300_K_per_cm3": 1.3e+21, "valence_top_at": "Γ", "distance_to_the_next_valence_band_of_its_spin_eV": 1.79, "distance_to_the_valence_top_of_the_other_spin_eV": 1.7}, "structure": {"cell": {"a": 7.173, "b": 12.44, "c": 8.399, "beta": 106.62}, "sites": [["Rb", "4g", 0, 0.167, 0], ["Ho", "4h", 0, 0.3334, 0.5], ["Pa", "2c", 0, 0, 0.5], ["Se", "4i", 0.27, 0, 0.3056], ["Se", "8j", 0.2323, 0.1671, 0.6944]], "relaxed_in": "r²SCAN+rVV10", "starting_structure": "a calculated one from the Alexandria database"}, "ground_state": {"method": "r²SCAN+rVV10", "program": "Our DFT code, and our DFT code for spin–orbit coupling", "energy_above_hull_meV_per_atom": 2, "magnetic_order_without_4f_moments": "ferromagnetic", "kind_of_order_is_decided_in_this_method": false}, "notes_on_the_results": {"notes": ["Holes, whose edge lies at Γ: 64 mₑ at 2° from a, 110 along b and 600 at 2° from the normal to the ab plane, with a harmonic mean of 110. Their density-of-states mass, that of one band with both spins which would hold as many carriers as all their valleys do, is 13.9 mₑ. At the edge's own wavevector, the next band of its spin lies 1.79 eV lower. Among the states within 0.1 eV of the edge, that vertical distance is no smaller. The other spin's edge lies about 1.70 eV lower.", "HSE06 puts the valence top at zone-boundary point k = (0.5, 0.5, −0.5), so the holes' masses may differ from these.", "The gap of these bands, 0.80 eV, is well under HSE06's, 2.12, so their edges may be other states than the real ones, or have other shapes.", "The remaining notes are on the crystal's structure and ground state.", "The ground state's moments on protactinium are the spins alone, without the orbital moments that spin–orbit coupling brings. The real moments on protactinium, and their order, may be quite different, or they may vanish.", "The magnetic order is undecided, since the lowest states are too close to rank with confidence.", "The earlier builds can't add it with PAW files that hold 4f electrons in the core. The runs started from the ground state's moments, but not from its filling of the f orbitals, and may have ended in another. The two runs' gaps are 0.71 eV with the coupling and 0.86 eV without it, and the gap that is given adds that change to the ground state's own. The run with the coupling was started afresh, and also from the state without it. The starts ended within 0.1 meV per atom of each other, and the first is given."]}, "run_times": {"this_property": ["Our DFT code, r²SCAN+rVV10 single point with band energies, 6 runs (11 atoms, 108 k-points, spin-polarised): from 31 s (bands at 55 k-points) to 87 s (bands at 320 k-points) on 16 vCPUs, summing to 4.3 min.", "BoltzTraP2, band interpolation and Boltzmann transport (11 atoms, 10 bands, 587 irreducible k-points): 25 s on 4 vCPUs (AMD EPYC).", "Together these used 71 vCPU-minutes."]}}